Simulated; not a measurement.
{"formula": "K2CeHfS4", "space_group": "P2/m", "property": "magnetic ground state among collinear orders", "method": {"name": "r²SCAN+rVV10", "program": "dft", "known_error": "On compounds of Ce, Yb and the actinides in our tests, it told rightly whether a magnet has a net moment or is an antiferromagnet in 29 of 41, and gave moments to 30 of 43 that have no magnetic order. Its competing phases and elements may have used any of our builds. Put on one zero, their energies agreed within 0.13 meV per atom in nine of ten, but about one magnetic run in fifty ended in another state."}, "notes": ["The moments are spins alone, and a site's is that within a sphere whose radius is about 0.4 of its atom's shortest bond.", "The values with spin–orbit coupling rest on a further run, with no atom moved and the spins started along c. All the others leave it out. A small change in Ce's spin doesn't show that the coupling matters little.", "r²SCAN leaves the 4f electron of trivalent Ce at the Fermi level, which can make an insulator a metal. A partly filled 4f shell has several states in r²SCAN, and a calculation can end in one that is up to 0.1 eV per atom above the lowest.", "r²SCAN+rVV10 can give a metal moments that are too large, or that the real one lacks, and can choose the wrong order.", "The moment on Ce is the spin alone, without the orbital moment, which opposes the spin and is usually larger."], "caution": "Some of these results are doubtful; see the notes after them.", "values": {"magnetic_order": "antiferromagnetic", "kind_of_order_is_decided_in_this_method": false, "net_moment_μB_per_formula_unit": 0.0, "site_moments_μB": {"Ce": [0.99, -0.99]}, "with_spin_orbit": {"sizes_of_spin_moments_μB": {"Ce": 0.98}}, "without_it_on_the_same_k_points": {"sizes_of_spin_moments_μB": {"Ce": 0.99}}, "list_of_orders": [{"order": "the ground state's order (spins opposed in none of the Ce–Ce pairs at 3.89 Å, all at 6.90 Å and all at 7.64 Å)", "energy_meV_per_magnetic_atom": -134}, {"order": "spins opposed in none of the Ce–Ce pairs at 3.89 Å, all at 6.90 Å and none at 7.64 Å", "energy_meV_per_magnetic_atom": -130}, {"order": "spins opposed in all of the Ce–Ce pairs at 3.89 Å, none at 6.90 Å and none at 7.64 Å", "energy_meV_per_magnetic_atom": -127}, {"order": "spins opposed in all of the Ce–Ce pairs at 3.89 Å, none at 6.90 Å and all at 7.64 Å", "energy_meV_per_magnetic_atom": -122}, {"order": "parallel spins", "energy_meV_per_magnetic_atom": 0}]}, "structure": {"cell": {"a": 6.908, "b": 3.909, "c": 7.629, "beta": 106.79}, "sites": [["K", "1a", 0, 0, 0], ["K", "1e", 0.5, 0.5, 0], ["Ce", "1f", 0, 0.5, 0.5], ["Hf", "1g", 0.5, 0, 0.5], ["S", "2m", 0.2638, 0, 0.7099], ["S", "2n", 0.2891, 0.5, 0.3013]], "relaxed_in": "r²SCAN+rVV10", "starting_structure": "a calculated one from the Alexandria database"}, "ground_state": {"method": "r²SCAN+rVV10", "program": "dft", "energy_above_hull_meV_per_atom": 63}, "notes_on_the_results": {"notes": ["By their coarse meshes of k-points, the list's energies can be several meV off.", "The magnetic order is undecided, since the states that were compared may fill their orbitals differently. The values are for the one that ends lowest. Spins are parallel out to 3.91 Å, and opposed in all of the Ce–Ce pairs at 6.91 Å and in all at 7.63 Å. The spins form alternating (1 0 −1) layers, 5.8 Å apart.", "This is the lowest state found from nine collinear starts. The list's distances and energies, per Ce, are from rougher runs with fewer k-points, on the structure relaxed from parallel spins. With the two compared states relaxed and with the full k-points, this state lies 130 meV per Ce below parallel spins. The list leaves out further states, from −45 up.", "In our runs on such 4f spins, the parallel order and the best opposed one mostly lie within a few meV, so a difference this large probably comes from another filling of the 4f orbitals. So the order is in doubt."]}}